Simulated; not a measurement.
{"formula": "C8H20F4O4Te", "space_group": "P2_1", "property": "effective masses", "method": {"name": "r²SCAN+rVV10 without spin–orbit coupling or phonons, as the bare bands' conductivity masses, averaged over each edge's carriers at 300 K", "program": "The DFT code and BoltzTraP2 26.3.1"}, "notes": ["A carrier's mass is the harmonic mean over directions.", "The distance to the next band is the least at one k-point, among the states within 0.1 eV of the edge.", "A density-of-states mass gives the effective density of states at 300 K, and can lie under the conductivity mass where a band isn't parabolic.", "Spin–orbit coupling on its heavy atoms can change the masses markedly.", "Values are capped at 50 mₑ. A heavier mass is only rough, and the interpolation's noise can make it far too light.", "Coordinates of k are in the reciprocal axes of the conventional cell.", "The remaining notes are on the crystal's structure and ground state.", "In a crystal of molecules, the gap in r²SCAN+rVV10 was typically 35 to 45% narrower than by G₀W₀ in our tests.", "With spin–orbit coupling a gap in r²SCAN+rVV10 is usually too narrow, so it needn't be nearer the real one than the gap without."], "caution": "The crystal's structure or ground state is in some doubt; see the notes after the results.", "structure": {"cell": {"a": 7.398, "b": 12.133, "c": 7.892, "beta": 110.62}, "sites": [["C", "2a", -0.002, 0, 0.457], ["C", "2a", 0.1988, 0.0982, 0.7138], ["C", "2a", 0.2262, 0.1177, 0.909], ["C", "2a", 0.2738, 0.4624, 0.0211], ["C", "2a", 0.3079, 0.0233, 0.189], ["C", "2a", 0.271, 0.7209, 0.4012], ["C", "2a", 0.3423, 0.4015, 0.3199], ["C", "2a", 0.4309, 0.3084, 0.4463], ["H", "2a", -0.0391, 0.0777, 0.3829], ["H", "2a", 0.1266, 0.4453, 0.5833], ["H", "2a", 0.0914, 0.1469, 0.9223], ["H", "2a", 0.1171, 0.4573, 0.9877], ["H", "2a", 0.1597, 0.1752, 0.6367], ["H", "2a", 0.1163, 0.9592, 0.4287], ["H", "2a", 0.117, 0.7358, 0.3622], ["H", "2a", 0.1869, 0.0676, 0.2072], ["H", "2a", 0.1888, 0.4079, 0.2991], ["H", "2a", 0.324, 0.5452, 0.0712], ["H", "2a", 0.3121, 0.7206, 0.281], ["H", "2a", 0.3391, 0.1792, 0.9672], ["H", "2a", 0.3111, 0.4458, 0.9021], ["H", "2a", 0.3332, 0.0674, 0.7002], ["H", "2a", 0.4425, 0.0673, 0.2604], ["H", "2a", 0.3667, 0.2298, 0.3859], ["H", "2a", 0.3057, 0.6415, 0.4712], ["H", "2a", 0.3153, 0.9399, 0.2416], ["H", "2a", 0.4053, 0.3193, 0.5741], ["H", "2a", 0.4126, 0.4798, 0.3772], ["O", "2a", 0.049, 0.0189, 0.6463], ["O", "2a", 0.2797, 0.0151, 1.0021], ["O", "2a", 0.3677, 0.3809, 0.1524], ["O", "2a", 0.3666, 0.8084, 0.5193], ["Te", "2a", 0.2587, 0.8257, 0.8298], ["F", "2a", 0.0279, 0.7772, 0.6257], ["F", "2a", 0.085, 0.7986, 0.953], ["F", "2a", 0.3241, 0.6754, 0.8197], ["F", "2a", 0.4436, 0.8062, 0.0779]], "relaxed_in": "r²SCAN+rVV10", "starting_structure": "a measured one from the Crystallography Open Database"}, "values": {"electron_mass_mₑ": 28, "electron_masses_by_direction_mₑ": {"along b": 20, "at 10° from [101]": 22, "at 14° from [10−1]": "over 50"}, "electron_density_of_states_mass_mₑ": 16, "effective_density_of_conduction_states_at_300_K_per_cm3": 1.6e+21, "conduction_bottom_at": "zone-boundary point k = (0.5, 0, 0)", "distance_to_the_next_conduction_band_eV": 0.0, "hole_mass_mₑ": 14, "hole_masses_by_direction_mₑ": {"along b": 7.7, "at 7° from the normal to the bc plane": 16, "at 7° from c": 40}, "hole_density_of_states_mass_mₑ": 9.5, "effective_density_of_valence_states_at_300_K_per_cm3": 7.3e+20, "valence_top_at": "zone-boundary point k = (0, 0, 0.5)", "distance_to_the_next_valence_band_eV": 0.0}, "ground_state": {"method": "r²SCAN+rVV10", "program": "dft", "energy_above_hull_meV_per_atom": 208, "magnetic_order": "none"}, "notes_on_the_results": {"notes": ["The conduction band comes within 0.02 eV of its bottom at the zone-boundary point k = (0, 0, 0.5) too.", "Electrons, whose edge lies at the zone-boundary point k = (0.5, 0, 0): 20.2 mₑ along b, 21.6 at 10° from [101] and 86 at 14° from [10−1], with a harmonic mean of 27.9. Their band comes within 0.02 eV of that edge at the zone-boundary point k = (0, 0, 0.5), where the gap counts as direct. Their density-of-states mass, with all bands and valleys, is 15.9 mₑ. At the edge's own wavevector, the next band lies 0.04 eV higher. Among the states within 0.1 eV of the edge, that vertical distance falls to zero.", "The remaining notes are on the crystal's structure and ground state.", "The crystal's relaxation moved far from the starting structure.", "Its volume ends 8% smaller than in the measured structure from which it began. The calculation leaves out thermal and zero-point expansion."], "on_the_method": {"known_error": "We have no test on crystals of molecules or on bands as narrow as its electrons' and holes', whose masses depend strongly on the functional, and whose real carriers often hop as small polarons."}}, "run_times": {"this_property": ["r²SCAN+rVV10 single point with band energies, 6 runs (74 atoms, 20 k-points): from 38 s (bands at 1 k-point) to 8.2 min (bands at 320 k-points) on 16 vCPUs, summing to 16 min.", "BoltzTraP2, band interpolation and Boltzmann transport (74 atoms, 10 bands, 223 irreducible k-points): 5 s on 4 vCPUs (AMD EPYC).", "Together these used 4.1 vCPU-hours."]}}